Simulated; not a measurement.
{"formula": "KCaCrBr6", "space_group": "P-31c", "property": "effective masses", "method": {"name": "r²SCAN+U+rVV10 without spin–orbit coupling or phonons, as the bare bands' conductivity masses, averaged over each edge's carriers at 300 K", "program": "The DFT code and BoltzTraP2 26.3.1"}, "notes": ["A carrier's mass is the harmonic mean over directions.", "The distance to the next band is the least at one k-point, among the states within 0.1 eV of the edge.", "A density-of-states mass is that of one band with both spins which would hold as many carriers.", "Spin–orbit coupling splits a degenerate valence top, and can make the holes' density-of-states mass lighter.", "The moments are held in their order, which a real crystal may have lost at 300 K. Another order, even of nearly the same energy, can halve or double a heavy mass.", "These masses can depend strongly on the U, and with the same U two codes differed by a quarter in one of our tests. Real carriers in such a crystal may hop as small polarons, which are left out.", "Coordinates of k are in the reciprocal axes of the conventional cell.", "The remaining notes are on the crystal's structure and ground state.", "In our tests on five chlorides and bromides, the gap in r²SCAN with a U was up to 1.5 eV too narrow.", "r²SCAN+U+rVV10 can choose the wrong magnetic order, or give one to a crystal that really has none."], "caution": "Some of these results are doubtful; see the notes after them.", "structure": {"cell": {"a": 7.069, "c": 13.446}, "sites": [["K", "2b", 0, 0, 0], ["Ca", "2c", "1/3", "2/3", 0.25], ["Cr", "2d", "2/3", "1/3", 0.25], ["Br", "12i", 0.0368, 0.3859, 0.6388]], "relaxed_in": "r²SCAN+U+rVV10 (U = 1 eV on Cr)", "starting_structure": "a calculated one from the Alexandria database"}, "values": {"electron_mass_mₑ": 22, "electron_masses_by_direction_mₑ": {"in the ab plane": 19, "along c": 35}, "electron_density_of_states_mass_mₑ": 13, "effective_density_of_conduction_states_at_300_K_per_cm3": 1.2e+21, "conduction_bottom_at": "M", "distance_to_the_next_conduction_band_of_its_spin_eV": 0.0, "distance_to_the_conduction_bottom_of_the_other_spin_eV": 1.54, "hole_mass_mₑ": 9.4, "hole_masses_by_direction_mₑ": {"in the ab plane": 9.5, "along c": 9.3}, "hole_density_of_states_mass_mₑ": 11, "effective_density_of_valence_states_at_300_K_per_cm3": 8.7e+20, "valence_top_at": "near k = (0.67, −0.33, 0.27)", "distance_to_the_next_valence_band_of_its_spin_eV": 0.0, "distance_to_the_valence_top_of_the_other_spin_eV": 0.07}, "ground_state": {"method": "r²SCAN+U+rVV10", "program": "dft", "energy_above_hull_meV_per_atom": 46, "magnetic_order": "ferromagnetic", "kind_of_order_is_decided_in_this_method": false}, "notes_on_the_results": {"notes": ["The valence band comes within 0.02 eV of its top at M too.", "Two bands of one spin meet at the valence top, to within 5 meV.", "The remaining notes are on the crystal's structure and ground state.", "The magnetic order is undecided, since the lowest states are too close to rank with confidence. The spins lie 7.1 Å or more apart and hardly couple, so they would be paramagnetic at all but the lowest temperatures."], "on_the_method": {"known_error": "We have no test on magnets or on bands as narrow as its electrons' and holes', whose masses depend strongly on the functional and the U, and whose real carriers often hop as small polarons."}}, "run_times": {"this_property": ["r²SCAN+U+rVV10 single point with band energies, 6 runs (18 atoms, 96 k-points, spin-polarised): from 15 s (bands at 1 k-point) to 2.1 min (bands at 320 k-points) on 16 vCPUs (Intel Xeon), summing to 7.5 min.", "BoltzTraP2, band interpolation and Boltzmann transport (18 atoms, 24 bands, 233 irreducible k-points): 7 s on 4 vCPUs (Intel Xeon).", "Together these used 2.0 vCPU-hours."]}}